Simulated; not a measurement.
{"formula": "CuCrO2", "space_group": "R-3m", "property": "the elastic constants, and the bulk, shear and Young's moduli, in HSE06", "method": {"name": "small strains in HSE06, starting from the crystal as relaxed in HSE06", "program": "dft", "run_in": "HSE06", "as_run": ["The DFT code strained the relaxed crystal in HSE06. Its stresses aren't corrected for its coarse k-mesh, since r²SCAN may not hold this insulator's state."], "by_quantity": ["bulk modulus: HSE06, Hill's mean"], "in_general": "The crystal is relaxed in HSE06, with D3 dispersion if its ground state is in HSE06+D3 or has layers, chains or molecules, and strained slightly along each independent direction, in its magnetic order. Each cell's atoms are relaxed on a coarse k-mesh, and r²SCAN's change of stress on a fine one corrects for that, except in magnetic, correlated or nearly gapless insulators. The moduli are Hill's means at 0 K. The DFT code relaxes the crystal and each strained cell's atoms, and gives the stresses. Our own scripts combine them and fit the constants."}, "notes": ["The DFT code strained the relaxed crystal in HSE06. Its stresses aren't corrected for its coarse k-mesh, since r²SCAN may not hold this insulator's state."], "caution": "Some of these results are doubtful; see the notes after them.", "values": {"bulk_modulus_in_HSE06_in_GPa": 172, "shear_modulus_in_HSE06_in_GPa": 61, "Young's_modulus_in_HSE06_in_GPa": 164}, "structure": {"cell": {"a": 2.98, "c": 17.057}, "sites": [["Cu", "3a", 0, 0, 0], ["Cr", "3b", 0, 0, 0.5], ["O", "6c", 0, 0, 0.1082]], "relaxed_in": "HSE06", "starting_structure": "a measured one from the Crystallography Open Database"}, "notes_on_the_results": {"notes": ["Elastic constants in GPa (atoms relaxed under strains of about 1%, x along a and y in the plane of a and b, averaged over magnetic domains): C₁₁ = 252, C₁₂ = 79.0, C₁₃ = 125, C₃₃ = 483, C₄₄ = 28.8, C₁₄ = −3.1.", "A polycrystal, by Hill's mean: bulk modulus 172 GPa, shear modulus 61.1 GPa, Young's modulus 164 GPa, Poisson's ratio 0.34. The crystal is so anisotropic that the mean is only a rough guide, since Reuss's and Voigt's bounds put the shear modulus between 49.4 and 72.8 GPa."]}, "run_times": {"this_calculation": ["HSE06 relaxation in a fixed cell for the elastic constants, 9 runs (16 atoms, 36 k-points, spin-polarised): from 2.7 min (3 steps) to 16 min (6 steps) on 16 vCPUs, summing to 63 min."]}}